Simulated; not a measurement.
{"formula": "ScCo4P2", "space_group": "P4_2/mnm", "property": "altermagnetism and spin splitting", "method": {"name": "r²SCAN", "program": "dft", "known_error": "Its classing of a given order agreed with a second analysis for all 137 antiferromagnets in our tests, and r²SCAN overstated the largest splitting by 40% in the one metal that we set against photoemission (Yang et al., arXiv:2405.12575)."}, "notes": ["The remaining notes are on the crystal's structure and ground state.", "r²SCAN puts the magnetic metals Cr, Fe and Co too low in energy beside many of their compounds, so one that has been made can seem unstable, most of all where that element is among its competing phases.", "r²SCAN can give a metal moments that are too large, or that the real one lacks, and can choose the wrong order."], "caution": "The crystal's structure or ground state is in some doubt; see the notes after the results.", "values": {"is_altermagnet": true, "largest_spin_moment_within_a_sphere_μB": 1.08, "wave_type": "g", "mean_splitting_in_the_top_1_eV_of_filled_states_eV": 0.019, "mean_splitting_in_the_bottom_1_eV_of_empty_states_eV": 0.028, "largest_splitting_in_those_filled_states_eV": 0.229, "largest_spin_polarisation_of_a_current_percent": 0, "is_clearly_below_other_sorts_of_order": null, "best_other_order_less_best_altermagnet_meV_per_magnetic_atom": 17}, "structure": {"cell": {"a": 6.864, "c": 3.531}, "sites": [["Sc", "2a", 0, 0, 0], ["Co", "8i", 0.1632, 0.5786, 0], ["P", "4f", 0.2767, 0.2767, 0]], "relaxed_in": "r²SCAN", "starting_structure": "a calculated one, made by putting other elements into a structure from the Materials Project or the Crystallography Open Database and relaxing it with the learned potential PET-OMat"}, "ground_state": {"method": "r²SCAN", "program": "dft", "energy_above_hull_meV_per_atom": 49, "magnetic_order": "antiferromagnetic"}, "notes_on_the_results": {"notes": ["In the calculated order, spins are opposed in 1/6 of the Co–Co pairs at 2.49 Å and in none at 3.53 Å. The real crystal's pattern can be another.", "It is an altermagnet, of g-wave type. No translation or inversion takes one spin's atoms to the other's, but a twofold rotation does. So the two spins' bands are split, with a sign that changes across four surfaces through Γ. Of the orders that were searched, the best that isn't an altermagnet lies 17 meV per Co higher. An order that alternates from cell to cell is no altermagnet. For each of the 5 distinct ways to double the cell, the one that is most like this order was also run, with no atom moved from this order's own relaxed structure. The lowest of those, which alternates across the (100) planes, lies 23 meV per Co higher. The energy that is given for the best other order counts the lowest of the doubled cells too.", "The splittings leave out spin–orbit coupling, and are between each band and the same band of the other spin at its k-point. A mean splitting is over a mesh of 1,009 k-points that is skewed to keep off the planes where symmetry allows no splitting. The largest splitting found in the top 1 eV of the filled states is 0.23 eV, between −0.16 and +0.06 eV from the Fermi level, at a point near k = (0.29, 0.14, 0.25). Bands are paired in order of energy, which understates a splitting where they cross. By its symmetry, a current is unpolarised in every direction. Here k is in the reciprocal axes of the conventional cell.", "The remaining notes are on the crystal's structure and ground state.", "Against the structure on which the magnetic orders were first compared, the lowest one's relaxation strains the crystal by up to 1.8% and shifts atoms by up to 0.05 Å."]}, "run_times": {"this_property": ["r²SCAN single point with band energies (14 atoms, 504 k-points, bands at 504 k-points, spin-polarised): 59 s on 16 vCPUs (Intel Xeon).", "r²SCAN single point, 8 runs (spin-polarised): from 16 s (14 atoms, 320 k-points) to 4.0 min (28 atoms, 160 k-points) on 16 vCPUs, summing to 9.4 min.", "Together these used 2.8 vCPU-hours."]}}